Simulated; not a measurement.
{"formula": "SrSiS3", "space_group": "C2/m", "property": "spin–orbit splittings at the band edges", "method": {"name": "r²SCAN with spin–orbit coupling", "program": "dft", "known_error": "In our tests on 11 semiconductors with no atom heavier than tellurium, r²SCAN's split-off energies were typically 5% under the measured ones (in Carrier and Wei, arXiv:cond-mat/0403409), while its gaps are usually too narrow, and its spin splittings have had only one test against measurement (Sakano et al., arXiv:1205.3005)."}, "notes": ["The bands, and so the gap, were made self-consistent with spin–orbit coupling, with no atom moved.", "The crystal has an inversion, which with time reversal keeps every level twofold, so no band's spins are split.", "Coordinates of k are in the reciprocal axes of the conventional cell.", "The remaining notes are on the crystal's structure and ground state.", "The gap in r²SCAN is typically 20 to 30% too narrow, by our tests."], "structure": {"cell": {"a": 11.305, "b": 8.831, "c": 4.744, "beta": 93.04}, "sites": [["Sr", "4i", 0.203, 0, 0.7487], ["Si", "4g", 0, 0.3315, 0], ["S", "4i", 0.4011, 0, 0.2268], ["S", "8j", 0.1263, 0.2081, 0.2345]], "relaxed_in": "r²SCAN", "starting_structure": "a calculated one from the Alexandria database"}, "values": {"r²SCAN_gap_without_the_coupling_eV": 3.04, "r²SCAN_gap_with_the_coupling_eV": 3.04, "valence_top_at": "zone-boundary point k = (1, 0, 0)", "conduction_bottom_at": "zone-boundary point k = (0.5, 0.5, 0)", "valence_spin_splitting_meV": 0, "valence_spin_splitting_coefficient_α_eV_Å": 0, "conduction_spin_splitting_meV": 0, "conduction_spin_splitting_coefficient_α_eV_Å": 0}, "ground_state": {"method": "r²SCAN", "program": "dft", "energy_above_hull_meV_per_atom": 41, "magnetic_order": "none"}, "notes_on_the_results": {"notes": ["Without the coupling, neither edge is a threefold level that lies clear of the other bands, so no split-off energy is given."]}, "run_times": {"this_property": ["r²SCAN+SOC single point with band energies (10 atoms, 45 k-points, with a search for the band edges over many further k-points): 7 s on 16 vCPUs (AMD EPYC)."]}}